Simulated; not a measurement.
{"formula": "NiRe2O8·4H2O", "space_group": "P-1", "property": "orbital make-up of the electronic states", "method": {"name": "r²SCAN+U+rVV10 (U = 2.4 eV on Ni), with Löwdin's projections of the states", "program": "our DFT code", "known_error": "In our tests on eleven compounds of Cr to Ni, VASP's U, which acts on other orbitals than our DFT code's, gave the d states 1 to 9 points more of the valence edge, in one made the lowest empty state another band's, and moved the d states' centre up by up to 0.4 eV and the anion's p down by up to 0.6 in the five where those were compared, while another choice of orbitals often changes a share by 10 to 60% of itself."}, "notes": ["Our DFT code projects the states on free atoms' orbitals, made orthogonal by Löwdin's method, and our own script averages over energy, so counts and shares are approximate.", "A shell's centre is the mean energy of the middle 80% of its filled states, over all its element's atoms, and its marks are the means around their 10% and 90% points. Its count includes its share of the bonds, so a formally empty shell has one too.", "What a shell has below the lowest energy that is counted, as in the 2s bands of N, O and F, is left out, so its count can be short.", "Energies are from the valence-band top, and states are counted down to −12 eV. A shell may have gaps between its marks, so its centre is a mean and needn't be a level. Weight in a distant band can pull a mark far out, and the centre too.", "The U lowers the filled states of the shell that it acts on and raises the empty ones, so these figures depend on its size.", "The shares of the highest filled and the lowest empty state are means over any states that are degenerate with them. Those within 0.3 eV can differ, since a flatter band nearby can outweigh that state.", "The rest of the states lies in shells that aren't named, such as most elements' outer s, or in no orbital, as between the atoms. Most metals' empty p shells aren't projected on, so their neighbours' counts and shares take in part of that weight.", "These states are calculated without spin–orbit coupling, which would split Re 5d.", "The remaining notes are on the crystal's structure and ground state.", "In our tests on oxides of divalent Mn or Ni, the gap in r²SCAN with a U was mostly too narrow, by up to 1.8 eV.", "r²SCAN+U+rVV10 can choose the wrong magnetic order, or give one to a crystal that really has none."], "caution": "The crystal's structure or ground state is in some doubt; see the notes after the results.", "values": {"filled_shells": {"Ni 3d": {"electrons_per_atom": 8.2, "centre_eV": -1.8, "lower_mark_eV": -4.8, "upper_mark_eV": -0.4}, "Re 5d": {"electrons_per_atom": 3.9, "centre_eV": -4.84, "lower_mark_eV": -5.6, "upper_mark_eV": -4.0}, "O 2p": {"electrons_per_atom": 4.8, "centre_eV": -3.0, "lower_mark_eV": -6.4, "upper_mark_eV": -1.0}, "H 1s": {"electrons_per_atom": 0.3, "centre_eV": -6.94, "lower_mark_eV": -7.5, "upper_mark_eV": -4.2}}, "shares_within_0.3_eV_of_the_valence_band_top_percent": {"O 2p": 65, "Ni 3d": 31, "H 1s": 1, "the rest": 3}, "shares_within_0.3_eV_of_the_conduction_band_bottom_percent": {"Re 5d": 46, "O 2p": 40, "Ni 3d": 7, "H 1s": 2, "the rest": 5}, "shares_of_the_highest_filled_state_percent": {"O 2p": 66, "Ni 3d": 31, "the rest": 3}, "shares_of_the_lowest_empty_state_percent": {"Re 5d": 42, "O 2p": 34, "Ni 3d": 17, "H 1s": 2, "the rest": 6}, "other_spins_edge_below_the_valence_band_top_eV": 0.36, "other_spins_edge_above_the_conduction_band_bottom_eV": 0.16, "top_and_bottom_have_opposite_spins": true}, "structure": {"cell": {"a": 6.807, "b": 6.289, "c": 6.89, "alpha": 66.06, "beta": 70.04, "gamma": 72.07}, "sites": [["Ni", "1a", 0, 0, 0], ["Re", "2i", 0.4269, 0.6727, 0.7108], ["O", "2i", 0.0188, 0.3341, 0.7822], ["O", "2i", 0.1225, 0.0837, 0.1849], ["O", "2i", 0.2984, 0.8993, 0.8197], ["O", "2i", 0.3031, 0.3191, 0.3863], ["O", "2i", 0.3263, 0.7186, 0.496], ["O", "2i", 0.386, 0.4047, 0.9112], ["H", "2i", 0.1259, 0.3303, 0.6459], ["H", "2i", 0.104, 0.5457, 0.2598], ["H", "2i", 0.1951, -0.0433, 0.2915], ["H", "2i", 0.2198, 0.1928, 0.0925]], "relaxed_in": "r²SCAN+U+rVV10 (U = 2.4 eV on Ni)", "starting_structure": "a measured one from the Crystallography Open Database"}, "ground_state": {"method": "r²SCAN+U+rVV10", "program": "our DFT code", "energy_above_hull_meV_per_atom": 0, "magnetic_order": "ferromagnetic", "kind_of_order_is_decided_in_this_method": false}, "notes_on_the_results": {"notes": ["The remaining notes are on the crystal's structure and ground state.", "Its volume ends 8% smaller and its cell's b ends 7% shorter than in the measured structure from which it began. The calculation leaves out thermal and zero-point expansion.", "The magnetic order is undecided, since the lowest states are too close to rank with confidence.", "The gap depends on the order: in r²SCAN+U+rVV10 and on the same k-points, another state, with opposed spins and no net moment, has a gap that is 0.10 eV wider."]}, "run_times": {"this_property": ["Our DFT code, r²SCAN+U+rVV10 single point with density of states (23 atoms, 80 k-points, 810-point k-mesh for the density of states, spin-polarised): 1.8 min on 16 vCPUs (AMD EPYC)."]}}